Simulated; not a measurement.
{"formula": "ZrCuGa", "space_group": "P6_3/mmc", "property": "Raman spectrum", "method": {"name": "harmonic modes at Γ, from force constants by perturbation theory in r²SCAN", "program": "The DFT code, with our own scripts for the modes and their symmetries", "known_error": "In our tests on 8 metals, half of 23 measured Raman lines were met within 2.1%, but three were 13 to 15% off; none of those crystals had an imaginary mode at Γ."}, "notes": ["The lines' areas aren't calculated.", "The k-points can move a metal's low modes far: in our tests a denser mesh raised one by half in one metal, and made a large imaginary one real in another.", "The remaining notes are on the crystal's structure and ground state.", "A real form can lie above another if it is made at high pressure or temperature. DFT can also misrank two forms, as r²SCAN puts rutile above anatase, and hcp Co above bcc."], "caution": "Some of these results are doubtful; see the notes after them.", "values": {"lines_allowed_by_symmetry": 2, "strongest_line_cm-1": null, "strongest_line_percent_of_area": null, "strongest_line_efficiency_1e-9_per_cm_per_sr": null, "total_efficiency_1e-9_per_cm_per_sr": null, "lines": [{"frequency_cm-1": 126, "symmetry": "E2g", "kinetic_energy_and_motion": "Cu 54%, Ga 46%"}, {"frequency_cm-1": 253, "symmetry": "E2g", "kinetic_energy_and_motion": "Ga 54%, Cu 46%"}], "optical_modes_by_where_symmetry_allows_them": {"Raman": "2E2g", "infrared": "2A2u + 2E1u", "neither Raman nor infrared": "2B1g + B2u + E2u"}}, "structure": {"cell": {"a": 4.2, "c": 6.464}, "sites": [["Zr", "2a", 0, 0, 0], ["Cu", "2c", "1/3", "2/3", 0.25], ["Ga", "2d", "1/3", "2/3", 0.75]], "relaxed_in": "r²SCAN", "starting_structure": "a calculated one from the Materials Project"}, "ground_state": {"method": "r²SCAN", "program": "dft", "energy_above_hull_meV_per_atom": 25, "magnetic_order": "none"}, "notes_on_the_results": {"notes": ["In r²SCAN the crystal has no gap, so any laser would be in resonance.", "An imaginary frequency means that in r²SCAN the crystal would distort along that vibration. Moving the atoms along the vibration at 125i cm⁻¹ would lower the space group to P6_3mc.", "An imaginary mode, A2u at 125i cm⁻¹, isn't Raman-active, and so isn't among the lines.", "Its harmonic spectrum, by frozen waves, has a mode of 124i cm⁻¹ at Γ, so the crystal may distort at 0 K, and all of this is for the undistorted structure.", "The remaining notes are on the crystal's structure and ground state.", "The crystal lies 25 meV per atom above another structure of this formula, one built by analogy with a form of ZrAuGa, in space group P-6m2."]}, "run_times": {"this_property": ["r²SCAN DFPT Γ-point phonons with their ground state (6 atoms, 1,152 k-points): 3.8 min on 16 vCPUs (AMD EPYC)."]}}